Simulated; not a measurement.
{"formula": "VFeCoIr", "space_group": "Pmmm", "property": "orbital make-up of the electronic states", "method": {"name": "r²SCAN, with Löwdin's projections of the states", "program": "our DFT code", "known_error": "In our tests on 61 crystals, our DFT code and VASP agreed within 0.05 eV on a centre and 1 point on a share nine times in ten, but another choice of orbitals often changes a share by 10 to 60% of itself, and typically moves a centre by 0.1 eV, or by 0.3 for an early metal's d and 0.7 for a metal's p."}, "notes": ["Our DFT code projects the states on free atoms' orbitals, made orthogonal by Löwdin's method, and our own script averages over energy, so counts and shares are approximate.", "A shell's centre is the mean energy of the middle 80% of its filled states, over all its element's atoms, and its marks are the means around their 10% and 90% points. Its count includes its share of the bonds, so a formally empty shell has one too.", "Energies are from the Fermi level, and states are counted down to −12 eV, or −17 for V 3d. A shell may have gaps between its marks, so its centre is a mean and needn't be a level. Weight in a distant band can pull a mark far out, and the centre too.", "Densities of states are of both spins, and are converged to about 5%, except beside narrow peaks and in dips. Those at the Fermi level are averaged over about 0.1 eV, so beside a steep edge they take in its tail.", "The rest of the states lies in shells that aren't named, such as most elements' outer s, or in no orbital, as between the atoms. Most metals' empty p shells aren't projected on, so their neighbours' counts and shares take in part of that weight.", "These states are calculated without spin–orbit coupling, which would split Ir 5d.", "The remaining notes are on the crystal's structure and ground state.", "r²SCAN puts the magnetic metals Cr, Fe and Co too low in energy beside many of their compounds, so one that has been made can seem unstable, most of all where that element is among its competing phases.", "r²SCAN can give a metal moments that are too large, or that the real one lacks, and can choose the wrong order."], "structure": {"cell": {"a": 3.622, "b": 3.681, "c": 3.749}, "sites": [["V", "1a", 0, 0, 0], ["Fe", "1g", 0, 0.5, 0.5], ["Co", "1d", 0.5, 0, 0.5], ["Ir", "1f", 0.5, 0.5, 0]], "relaxed_in": "r²SCAN", "starting_structure": "a calculated one from the Alexandria database"}, "values": {"filled_shells": {"V 3d": {"electrons_per_atom": 3.9, "centre_eV": -2.53, "lower_mark_eV": -5.2, "upper_mark_eV": -0.5}, "Fe 3d": {"electrons_per_atom": 6.7, "centre_eV": -3.01, "lower_mark_eV": -5.1, "upper_mark_eV": -0.8}, "Co 3d": {"electrons_per_atom": 7.8, "centre_eV": -2.39, "lower_mark_eV": -4.6, "upper_mark_eV": -0.7}, "Ir 5d": {"electrons_per_atom": 8.1, "centre_eV": -3.59, "lower_mark_eV": -5.5, "upper_mark_eV": -1.1}}, "states_at_the_fermi_level_per_eV_per_atom": 0.73, "mean_states_per_eV_per_atom_in_ranges_from_the_fermi_level": {"−1.5 to 0 eV": 1.09, "−0.3 to 0 eV": 0.75, "0 to 0.3 eV": 0.64, "0 to 1.5 eV": 1.03}, "shares_at_the_fermi_level_percent": {"Co 3d": 38, "V 3d": 22, "Fe 3d": 17, "Ir 5d": 16, "the rest": 6}, "states_at_the_fermi_level_per_eV_per_atom_of_its_element": {"V 3d": 0.65, "Fe 3d": 0.51, "Co 3d": 1.11, "Ir 5d": 0.47}}, "ground_state": {"method": "r²SCAN", "program": "our DFT code", "energy_above_hull_meV_per_atom": 165, "magnetic_order": "ferrimagnetic"}, "notes_on_the_results": {"notes": ["Within 1.5 eV of the Fermi level the density of states, per eV and atom and averaged over about 0.1 eV, is highest (1.70) at the upper end of that range. Within 1.5 eV of the Fermi level it is lowest (0.58) at +0.40 eV."]}, "run_times": {"this_property": ["Our DFT code, r²SCAN single point with density of states (4 atoms, 10×10×10 k-mesh, 18×18×18 k-mesh for the density of states, spin-polarised): 43 s on 16 vCPUs (AMD EPYC)."]}}